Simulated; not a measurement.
{"formula": "CuGaTe4Cl4", "space_group": "P2_1/c", "property": "orbital make-up of the electronic states", "method": {"name": "r²SCAN+rVV10, with Löwdin's projections of the states", "program": "our DFT code", "known_error": "In our tests on 61 crystals, our DFT code and VASP agreed within 0.05 eV on a centre and 1 point on a share nine times in ten, but another choice of orbitals often changes a share by 10 to 60% of itself, and typically moves a centre by 0.1 eV, or by 0.3 for an early metal's d and 0.7 for a metal's p."}, "notes": ["Our DFT code projects the states on free atoms' orbitals, made orthogonal by Löwdin's method, and our own script averages over energy, so counts and shares are approximate.", "A shell's centre is the mean energy of the middle 80% of its filled states, over all its element's atoms, and its marks are the means around their 10% and 90% points. Its count includes its share of the bonds, so a formally empty shell has one too.", "Energies are from the valence-band top, and states are counted down to −12 eV, or −17 for Ga 4s, Ga 4p, Te 5s, Te 5p and Cl 3p. A shell may have gaps between its marks, so its centre is a mean and needn't be a level. Weight in a distant band can pull a mark far out, and the centre too.", "The shares of the highest filled and the lowest empty state are means over any states that are degenerate with them. Those within 0.3 eV can differ, since a flatter band nearby can outweigh that state.", "The rest of the states lies in shells that aren't named, such as most elements' outer s, or in no orbital, as between the atoms. Most metals' empty p shells aren't projected on, so their neighbours' counts and shares take in part of that weight.", "These states are calculated without spin–orbit coupling, which would split Te 5p.", "The remaining notes are on the crystal's structure and ground state.", "r²SCAN+rVV10 puts Cu's and Ag's filled d levels too high, so such a compound's gap is typically 1 to 2 eV too narrow, and can close."], "structure": {"cell": {"a": 11.056, "b": 6.839, "c": 16.653, "beta": 112.78}, "sites": [["Cu", "4e", 0.0463, 0.2302, 0.3601], ["Ga", "4e", 0.3536, 0.2403, 0.0558], ["Te", "4e", 0.0214, 0.5882, 0.3913], ["Te", "4e", 0.1788, 0.1822, 0.2657], ["Te", "4e", 0.1807, 0.58, 0.2018], ["Te", "4e", 0.2347, 0.7432, 0.3602], ["Cl", "4e", 0.1666, 0.0829, 0.4998], ["Cl", "4e", 0.2891, 0.5469, 0.5808], ["Cl", "4e", 0.4305, 0.2428, 0.9542], ["Cl", "4e", 0.4844, 0.1273, 0.6754]], "relaxed_in": "r²SCAN+rVV10", "starting_structure": "a calculated one from the Materials Cloud three-dimensional crystals database, as copied in the data set Massive Atomic Diversity"}, "values": {"filled_shells": {"Cu 3d": {"electrons_per_atom": 9.8, "centre_eV": -2.14, "lower_mark_eV": -3.5, "upper_mark_eV": -1.1}, "Ga 4s": {"electrons_per_atom": 0.9, "centre_eV": -9.85, "lower_mark_eV": -16.7, "upper_mark_eV": -7.2}, "Ga 4p": {"electrons_per_atom": 1.5, "centre_eV": null, "lower_mark_eV": null, "upper_mark_eV": -4.0}, "Te 5s": {"electrons_per_atom": 1.9, "centre_eV": -11.46, "lower_mark_eV": -13.5, "upper_mark_eV": -6.9}, "Te 5p": {"electrons_per_atom": 4.0, "centre_eV": -3.16, "lower_mark_eV": -6.4, "upper_mark_eV": -0.8}, "Cl 3p": {"electrons_per_atom": 5.4, "centre_eV": -3.7, "lower_mark_eV": -5.8, "upper_mark_eV": -2.5}}, "shares_within_0.3_eV_of_the_valence_band_top_percent": {"Te 5p": 78, "Cu 3d": 14, "Cl 3p": 3, "Te 5s": 2, "the rest": 2}, "shares_within_0.3_eV_of_the_conduction_band_bottom_percent": {"Te 5p": 83, "Te 5s": 4, "Cu 3d": 3, "Cl 3p": 3, "the rest": 6}, "shares_of_the_highest_filled_state_percent": {"Te 5p": 78, "Cu 3d": 14, "Te 5s": 3, "Cl 3p": 3, "the rest": 2}, "shares_of_the_lowest_empty_state_percent": {"Te 5p": 83, "Te 5s": 5, "Cu 3d": 4, "Cl 3p": 3, "the rest": 6}}, "ground_state": {"method": "r²SCAN+rVV10", "program": "our DFT code", "energy_above_hull_meV_per_atom": 0, "magnetic_order": "none"}, "notes_on_the_results": {"notes": ["Part of Ga 4p lies far down, among the s bands, which pull its lower mark down to −16.7 eV, and can pull its centre too, which comes out at −9.11 eV, so neither is given as a value."]}, "run_times": {"this_property": ["Our DFT code, r²SCAN+rVV10 single point with density of states (40 atoms, 36 k-points, 192-point k-mesh for the density of states): 5.5 min on 16 vCPUs (AMD EPYC)."]}}